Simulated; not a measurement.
{"formula": "Li2AgZrF8", "space_group": "I-4", "property": "effective masses", "method": {"name": "r²SCAN without spin–orbit coupling or phonons, as the bare bands' conductivity masses, averaged over each edge's carriers at 300 K", "program": "The DFT code and BoltzTraP2 26.3.1"}, "notes": ["A carrier's mass is the harmonic mean over directions.", "The distance to the next band is the least at one k-point, among the states within 0.1 eV of the edge.", "A density-of-states mass is that of one band with both spins which would hold as many carriers.", "The moments are held in their order, which a real crystal may have lost at 300 K. Another order, even of nearly the same energy, can halve or double a heavy mass.", "Values are capped at 50 mₑ. A heavier mass is only rough, and the interpolation's noise can make it far too light.", "Coordinates of k are in the reciprocal axes of the conventional cell.", "The remaining notes are on the crystal's structure and ground state.", "r²SCAN can choose the wrong magnetic order, or give one to a crystal that really has none."], "caution": "Some of these results are doubtful; see the notes after them.", "structure": {"cell": {"a": 5.113, "c": 10.483}, "sites": [["Li", "2a", 0, 0, 0], ["Li", "2c", 0, 0.5, 0.25], ["Ag", "2b", 0, 0, 0.5], ["Zr", "2d", 0, 0.5, 0.75], ["F", "8g", 0.1585, 0.2967, 0.9196], ["F", "8g", 0.2053, 0.7678, 0.3169]], "relaxed_in": "r²SCAN", "starting_structure": "a calculated one from the Open Quantum Materials Database"}, "values": {"electron_mass_mₑ": "over 50", "electron_masses_by_direction_mₑ": {"in the ab plane": "over 50", "along c": "over 50"}, "electron_density_of_states_mass_mₑ": 19, "effective_density_of_conduction_states_at_300_K_per_cm3": 2e+21, "conduction_bottom_at": "Γ", "distance_to_the_next_conduction_band_of_its_spin_eV": "over 5", "distance_to_the_conduction_bottom_of_the_other_spin_eV": "over 5", "hole_mass_mₑ": 17, "hole_masses_by_direction_mₑ": {"in the ab plane": 16, "along c": 22}, "hole_density_of_states_mass_mₑ": 17, "effective_density_of_valence_states_at_300_K_per_cm3": 1.8e+21, "valence_top_at": "near k = (0.04, 0.33, 0)", "distance_to_the_next_valence_band_of_its_spin_eV": 0.0, "distance_to_the_valence_top_of_the_other_spin_eV": 0.3}, "ground_state": {"method": "r²SCAN", "program": "dft", "energy_above_hull_meV_per_atom": 42, "magnetic_order": "ferromagnetic", "kind_of_order_is_decided_in_this_method": false}, "notes_on_the_results": {"notes": ["Electrons, whose edge lies at Γ: 60 mₑ in the ab plane and 220 along c, with a harmonic mean of 78. Their density-of-states mass, that of one band with both spins which would hold as many carriers as all their valleys do, is 18.8 mₑ. At the edge's own wavevector, the next band of its spin lies 5.29 eV higher. Among the states within 0.1 eV of the edge, that vertical distance falls to about 5.13 eV. The other spin's edge lies about 5.16 eV higher.", "The gap of these bands, 0.87 eV, is well under HSE06's, 2.67, so their edges may be other states than the real ones, or have other shapes.", "The remaining notes are on the crystal's structure and ground state.", "The magnetic order is undecided, since the lowest states are too close to rank with confidence.", "Without a U, the gap in r²SCAN of a compound with moments on an open d shell can be several times too narrow."], "on_the_method": {"known_error": "We have no test on magnets or on bands as narrow as its electrons' and holes', whose masses depend strongly on the functional, and whose real carriers often hop as small polarons."}}, "run_times": {"this_property": ["r²SCAN single point with band energies, 4 runs (12 atoms, 288 k-points, spin-polarised): from 7 s (bands at 67 k-points) to 24 s (bands at 320 k-points) on 16 vCPUs (AMD EPYC), summing to 65 s.", "r²SCAN single point with band energies (12 atoms, 288 k-points, bands at 1 k-point, spin-polarised): 14 s on 4 vCPUs (AMD EPYC).", "BoltzTraP2, band interpolation and Boltzmann transport (12 atoms, 7 bands, 307 irreducible k-points): 7 s on 4 vCPUs (Intel Xeon).", "Together these used 19 vCPU-minutes."]}}